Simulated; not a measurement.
{"formula": "C4H6N2OS", "space_group": "P2_12_12_1", "property": "effective masses", "method": {"name": "r²SCAN+rVV10 without spin–orbit coupling or phonons, as the bare bands' conductivity masses, averaged over each edge's carriers at 300 K", "program": "The DFT code and BoltzTraP2 26.3.1"}, "notes": ["A carrier's mass is the harmonic mean over directions.", "The distance to the next band is the least at one k-point, among the states within 0.1 eV of the edge.", "Coordinates of k are in the reciprocal axes of the conventional cell.", "The remaining notes are on the crystal's structure and ground state.", "In a crystal of molecules, the gap in r²SCAN+rVV10 was typically 35 to 45% narrower than by G₀W₀ in our tests."], "structure": {"cell": {"a": 6.5, "b": 8.799, "c": 9.662}, "sites": [["C", "4a", 0.0604, 0.1552, 0.3701], ["C", "4a", 0.0883, 0.1634, 0.511], ["C", "4a", 0.1635, 0.5795, 0.6407], ["C", "4a", 0.2221, 0.0185, 0.9375], ["H", "4a", 0.0416, 0.7159, 0.1986], ["H", "4a", 0.0194, 0.2393, 0.5853], ["H", "4a", 0.1195, 0.5209, 0.7356], ["H", "4a", 0.219, 0.4989, 0.5634], ["H", "4a", 0.2075, 1.0029, 0.2225], ["H", "4a", 0.2192, 0.3347, 0.1599], ["O", "4a", 0.1347, 0.2826, 0.8246], ["N", "4a", 0.1826, 0.0388, 0.3247], ["N", "4a", 0.224, 0.0529, 0.5524], ["S", "4a", 0.0533, 0.1767, 0.9328]], "relaxed_in": "r²SCAN+rVV10", "starting_structure": "a measured one from the Crystallography Open Database"}, "values": {"electron_mass_mₑ": 5.0, "electron_masses_by_direction_mₑ": {"along a": 2.7, "along b": 6.2, "along c": 13}, "electron_density_of_states_mass_mₑ": 6.0, "effective_density_of_conduction_states_at_300_K_per_cm3": 3.7e+20, "conduction_bottom_at": "Γ", "distance_to_the_next_conduction_band_eV": 0.0, "hole_mass_mₑ": 4.4, "hole_masses_by_direction_mₑ": {"along b": 2.4, "along a": 6.2, "along c": 9.4}, "hole_density_of_states_mass_mₑ": 6.4, "effective_density_of_valence_states_at_300_K_per_cm3": 4e+20, "valence_top_at": "near k = (0.27, 0, 0)", "distance_to_the_next_valence_band_eV": 0.0}, "ground_state": {"method": "r²SCAN+rVV10", "program": "dft", "energy_above_hull_meV_per_atom": 268, "magnetic_order": "none"}, "notes_on_the_results": {"notes": ["The remaining notes are on the crystal's structure and ground state.", "Its volume ends 8% smaller than in the measured structure from which it began. The calculation leaves out thermal and zero-point expansion."], "on_the_method": {"known_error": "We have no test on crystals of molecules or on bands as narrow as its electrons' and holes', whose masses depend strongly on the functional, and whose real carriers often hop as small polarons."}}, "run_times": {"this_property": ["r²SCAN+rVV10 single point with band energies, 7 runs (56 atoms, 24 k-points): from 7 s (bands at 2 k-points) to 90 s (bands at 320 k-points) on 16 vCPUs (AMD EPYC), summing to 4.8 min.", "BoltzTraP2, band interpolation and Boltzmann transport (56 atoms, 8 bands, 337 irreducible k-points): 8 s on 4 vCPUs (Intel Xeon).", "Together these used 78 vCPU-minutes."]}}